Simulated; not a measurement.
{"formula": "CrSnS3", "space_group": "P2_1/m", "property": "Mössbauer parameters", "of": {"nucleus": "119Sn"}, "method": {"name": "r²SCAN+rVV10", "program": "dft", "known_error": "In our tests its isomer shifts missed 27 measured ones by 0.12 mm/s on average, and its splittings were typically a quarter off, and too large for tin(II)."}, "notes": ["The parameters are for atoms at rest. Velocities are for the γ ray of 23.87 keV. The splitting has the sign of eQVzz, for the excited level's tabulated quadrupole moment Q of −132 mb (Stone, IAEA, INDC(NDS)-0833, 2021).", "The hyperfine field rests on the calculated magnetic order, leaves out its orbital and dipolar parts, and isn't given as a value. At Sb in Pd₂MnSb it was 15% too large (Phys. Rev. C 13, OSTI 7362589).", "The isomer shift is against CaSnO₃ or SnO₂, from the density at the nucleus by a straight line that is fitted to the measured shifts of 27 sites. How well it ranks similar crystals hasn't been tested.", "Spin–orbit coupling is left out, which can move the gradients at and beside Sn. In our tests it moved some heavy elements' by next to nothing, and Bi's in Bi₂Se₃ by over half.", "The gradients are those of the magnetic state, whose order, uneven filling of the orbitals or slight distortion can give a site a gradient or an asymmetry that the structure's symmetry forbids.", "The remaining notes are on the crystal's structure and ground state.", "r²SCAN+rVV10 can give a metal moments that are too large, or that the real one lacks, and can choose the wrong order."], "caution": "The crystal's structure or ground state is in some doubt; see the notes after the results.", "structure": {"cell": {"a": 6.424, "b": 3.635, "c": 8.727, "beta": 91.22}, "sites": [["Cr", "2e", 0.0759, 0.25, 0.1663], ["Sn", "2e", 0.4256, 0.25, 0.794], ["S", "2e", 0.0618, 0.25, 0.6862], ["S", "2e", 0.3759, 0.25, 0.338], ["S", "2e", 0.7718, 0.25, 0.9905]], "relaxed_in": "r²SCAN+rVV10", "starting_structure": "a calculated one from the Alexandria database"}, "values": {"sites": {"Sn": {"isomer_shift_mm_per_s": 2.39, "quadrupole_splitting_mm_per_s": 0.51, "Vzz_1e21_V_per_m2": -5.8, "asymmetry": 0.6, "Vzz_axis": "at 29° to its shortest bond (to S)", "contact_hyperfine_field_T": null}}}, "ground_state": {"method": "r²SCAN+rVV10", "program": "dft", "energy_above_hull_meV_per_atom": 76, "magnetic_order": "antiferromagnetic"}, "notes_on_the_results": {"notes": ["At Sn the calculation gives a contact hyperfine field of size 199.7 T.", "By Löwdin's projections, Sn's valence shell holds 1.50 s and 1.88 p electrons, of which the p orbital along the axis of Vzz holds 0.64 electrons, and the two across it 0.62 each on average. These counts move charge from anions to cations, so they compare only between sites with like neighbours, and to about 0.03 electron. In our tests an imbalance of under 0.2 electron followed the gradient poorly. In a few test crystals an s electron was worth about +3.6 mm/s of shift, and a p electron −0.4.", "The remaining notes are on the crystal's structure and ground state.", "The ground state's bands, in r²SCAN+rVV10, touch or overlap only slightly, and that functional can close a real gap."]}, "run_times": {"this_property": ["r²SCAN+rVV10 single point with electric field gradients, 2 runs (20 atoms, spin-polarised): 47 s (216 k-points) and 1.9 min (480 k-points) on 16 vCPUs (Intel Xeon).", "r²SCAN+rVV10 single point (20 atoms, 216 k-points, spin-polarised): 61 s on 16 vCPUs (Intel Xeon).", "Together these used 60 vCPU-minutes."]}}